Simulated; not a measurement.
{"formula": "Ba2Pd3Sn", "space_group": "R-3m", "property": "Bader charges", "method": {"name": "r²SCAN, with Bader's analysis of the density", "program": "our DFT code", "known_error": "In our tests on over 100 crystals, our DFT code's and VASP's mean charges of an element differed by 0.01 e in the median, and by about 0.3 e at most, in perchlorates, where our DFT code's match a calculation with all the electrons."}, "notes": ["A Bader charge is not an oxidation state: in a salt it's usually smaller, and in an alloy it also counts how the atoms share the space.", "Our own script averages the atoms' charges, and gives any maximum of the density on a bond between two like atoms of a non-metal or metalloid to those atoms.", "Electrons between the atoms, as in an electride, count as an atom's unless the density has a maximum there.", "The values leave out spin–orbit coupling."], "structure": {"cell": {"a": 6.127, "c": 13.196}, "sites": [["Ba", "6c", 0, 0, 0.3714], ["Pd", "9d", 0.5, 0, 0.5], ["Sn", "3a", 0, 0, 0]], "relaxed_in": "r²SCAN", "starting_structure": "a calculated one from the Alexandria database"}, "values": {"mean_charges_e": {"Ba": 1.16, "Pd": -0.71, "Sn": -0.2}, "mean_basin_volumes_Å3": {"Ba": 24.6, "Pd": 23.2, "Sn": 24.2}}, "ground_state": {"method": "r²SCAN", "program": "our DFT code", "energy_above_hull_meV_per_atom": 99, "magnetic_order": "none"}, "run_times": {"this_property": ["Our DFT code, r²SCAN single point with Bader charges (6 atoms, 676 k-points): 11 s on 4 vCPUs (AMD EPYC)."]}}